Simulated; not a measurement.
{"formula": "Cd2Sn2As3P", "space_group": "C2", "property": "Seebeck coefficient against doping and temperature", "of": {"carriers": "electrons"}, "method": {"name": "Boltzmann equation at a constant relaxation time, on r²SCAN's bands with spin–orbit coupling and without rVV10", "program": "The DFT code and BoltzTraP2 26.3.1", "known_error": "In our tests on six undoped semimetals at 300 K, it had the wrong sign in four, and missed the measured coefficients by 9 to 177 μV/K. In later tests with the DFT code on ScAs and WSi₂, whose bands overlap by over 1 eV, it had the right signs, and missed their small coefficients by up to 7 μV/K. In our tests on 18 doped crystals with gaps under 1 eV in r²SCAN, it missed 76 measured coefficients by 24 μV/K in the median, and nine in ten by under 100."}, "notes": ["BoltzTraP2 interpolated the bands from 324 k-points that symmetry leaves distinct, and misses further points near the edges by about 2 meV.", "The undoped values hang on the gap, and the coefficient above all on the assumption that electrons and holes have the same relaxation time. At 300 K they hold only for a perfect crystal, since a real one's defects can outnumber so few carriers.", "Each mass is that of one parabolic band with as many electrons and the same conductivity or Seebeck coefficient. Those are of the electrons alone, and count the undoped crystal's own among them.", "The values without an axis are for grains of all orientations side by side. In so low a symmetry the axes are the conductivity's principal ones, which are found anew at each doping and temperature.", "While one sign of carrier conducts, the coefficient depends on how the relaxation time changes with energy, and not on its length. The second set of values has scattering in proportion to the density of states, which in doped crystals missed measurements by more, nearly always falling short, and sometimes had the wrong sign.", "Doping only moves the Fermi level in the static crystal's bands, which is crude at 10²¹ per cm³. Phonon drag and polarons are left out, and whether the crystal can be so doped or so heated isn't calculated."], "caution": "Some of these results are doubtful; see the notes after them.", "values": {"net_doping_per_cm3": [1e+18, 1e+19, 1e+20, 1e+21], "seebeck_coefficient_microvolt_per_K": {"300 K": [-88, -35, null, null], "600 K": [-136, -71, null, null], "900 K": [-104, -102, null, null]}, "seebeck_coefficient_with_scattering_by_density_of_states_microvolt_per_K": {"300 K": [-26, 1, null, null], "600 K": [-67, -2, null, null], "900 K": [-63, -13, null, null]}, "seebeck_coefficient_by_axis_microvolt_per_K": {"best conducting": {"300 K": [-85, -34, null, null], "600 K": [-132, -68, null, null], "900 K": [-99, -99, null, null]}, "second": {"300 K": [-89, -36, null, null], "600 K": [-139, -72, null, null], "900 K": [-107, -104, null, null]}, "third": {"300 K": [-90, -36, null, null], "600 K": [-139, -73, null, null], "900 K": [-105, -105, null, null]}}, "conductivity_over_relaxation_time_1e18_per_ohm_m_s": {"300 K": [0.66, 3.4, null, null], "600 K": [0.68, 3.2, null, null], "900 K": [1.3, 3.1, null, null]}, "conductivity_over_relaxation_time_by_axis_1e18_per_ohm_m_s": {"best conducting": {"300 K": [0.77, 3.7, null, null], "600 K": [0.78, 3.5, null, null], "900 K": [1.4, 3.3, null, null]}, "second": {"300 K": [0.62, 3.3, null, null], "600 K": [0.65, 3.1, null, null], "900 K": [1.2, 3.0, null, null]}, "third": {"300 K": [0.58, 3.2, null, null], "600 K": [0.62, 3.0, null, null], "900 K": [1.2, 2.9, null, null]}}, "undoped_seebeck_coefficient_microvolt_per_K": {"300 K": -219, "600 K": -123, "900 K": -89}, "undoped_seebeck_coefficient_with_scattering_by_density_of_states_microvolt_per_K": {"300 K": -236, "600 K": -108, "900 K": -72}, "undoped_seebeck_coefficient_by_axis_microvolt_per_K": {"best conducting": {"300 K": -203, "600 K": -118, "900 K": -85}, "second": {"300 K": -233, "600 K": -127, "900 K": -94}, "third": {"300 K": -229, "600 K": -125, "900 K": -90}}, "undoped_conductivity_over_relaxation_time_1e18_per_ohm_m_s": {"300 K": 0.037, "600 K": 0.41, "900 K": 1.1}, "undoped_conductivity_over_relaxation_time_by_axis_1e18_per_ohm_m_s": {"best conducting": {"300 K": 0.045, "600 K": 0.48, "900 K": 1.3}, "second": {"300 K": 0.034, "600 K": 0.39, "900 K": 1.1}, "third": {"300 K": 0.032, "600 K": 0.37, "900 K": 1.0}}, "undoped_carriers_of_each_sign_per_cm3": {"300 K": 3.6e+16, "600 K": 6.3e+17, "900 K": 2.5e+18}, "fermi_level_above_the_conduction_band_bottom_eV": {"300 K": [0.11, 0.34, null, null], "600 K": [0.09, 0.32, null, null], "900 K": [0.13, 0.29, null, null]}, "conductivity_mass_in_electron_masses": {"300 K": [0.043, 0.083, null, null], "600 K": [0.052, 0.087, null, null], "900 K": [0.071, 0.095, null, null]}, "seebeck_mass_in_electron_masses": {"300 K": [0.031, 0.055, null, null], "600 K": [0.036, 0.057, null, null], "900 K": [0.047, 0.061, null, null]}, "highest_power_factor_over_relaxation_time_1e10_W_per_m_K2_s": {"300 K": 0.53, "600 K": 1.6, "900 K": 3.7}, "doping_at_that_power_factor_per_cm3": {"300 K": 4e+17, "600 K": 6e+18, "900 K": 3e+19}, "seebeck_coefficient_at_that_power_factor_microvolt_per_K": {"300 K": -128, "600 K": -87, "900 K": -74}, "with_a_coefficient_of_at_least_100_microvolt_per_K": {"highest_power_factor_over_relaxation_time_1e10_W_per_m_K2_s": {"600 K": 1.6, "900 K": 3.3}, "doping_at_that_power_factor_per_cm3": {"600 K": 4e+18, "900 K": 1e+19}, "seebeck_coefficient_at_that_power_factor_microvolt_per_K": {"600 K": -101, "900 K": -101}}, "gap_of_these_bands_eV": 0.15}, "structure": {"cell": {"a": 13.291, "b": 6.078, "c": 6.041, "beta": 116.77}, "sites": [["Cd", "4c", 0.1203, 0, 0.8598], ["Sn", "4c", 0.1243, 0.4888, 0.3771], ["As", "2a", 0, 0.7384, 0], ["As", "4c", 0.2503, 0.7401, 0.7495], ["P", "2b", 0, 0.2547, 0.5]], "relaxed_in": "r²SCAN+rVV10", "starting_structure": "a calculated one from the Open Quantum Materials Database"}, "ground_state": {"method": "r²SCAN+rVV10", "program": "dft", "energy_above_hull_meV_per_atom": 2, "magnetic_order": "none"}, "notes_on_the_results": {"notes": ["The undoped crystal's own electrons and holes change the coefficient by 10 μV/K or more up to 10¹⁸ per cm³ at 600 K and up to 10¹⁸ at 900 K, and the second set's often at heavier doping and lower temperature too. Those values hang on the gap, and on giving electrons and holes the same relaxation time. r²SCAN usually makes a gap too narrow. HSE06 gives these bands a gap of 0.50 eV.", "The bands have a gap of 0.15 eV, against a gap of 0.20 eV without spin–orbit coupling. A narrow gap or an overlap can change much with the method, and these results with it.", "Within 0.3 eV of their bottom, the conduction bands have minima at Γ (one valley).", "A null Seebeck coefficient at one doping is where the Fermi level would lie over 0.5 eV beyond the gap, which wasn't calculated.", "The highest power factor is sought among the dopings of 10¹⁷ to 10²¹ per cm³ that give the coefficient the carriers' own sign, and leave the Fermi level within 0.5 eV of the gap. At 900 K it is still rising at one of those limits. At 600 and 900 K its coefficient is under 100 μV/K in size, so the carriers' own conduction of heat would leave a poor thermoelectric.", "The remaining notes are on the crystal's structure and ground state.", "In r²SCAN+rVV10, a gap as narrow as this crystal's is often half the real one, or less."]}, "run_times": {"this_property": ["r²SCAN single point, 2 runs (8 atoms): 8 s (50 k-points) and 39 s (200 k-points) on 4 vCPUs (Intel Xeon).", "r²SCAN single point with band energies, 3 runs (8 atoms, 120 k-points): from 10 s (bands at 5 k-points) to 57 s (bands at 157 k-points) on 4 vCPUs, summing to 83 s.", "r²SCAN+SOC single point with band energies, 4 runs (8 atoms, 96 k-points): from 29 s (bands at 58 k-points) to 65 s (bands at 146 k-points) on 16 vCPUs (AMD EPYC), summing to 3.0 min.", "BoltzTraP2, band interpolation and Boltzmann transport (8 atoms, 10 bands, 324 irreducible k-points): 21 s on 4 vCPUs (AMD EPYC).", "BoltzTraP2, band interpolation and search for valleys (8 atoms, 10 bands, 324 irreducible k-points): 19 s on 4 vCPUs (AMD EPYC).", "Together these used 59 vCPU-minutes."]}}